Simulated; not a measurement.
{"formula": "LaMnSi2", "space_group": "P2_1/m", "property": "magnetic ground state among collinear orders", "method": {"name": "r²SCAN", "program": "dft", "known_error": "On metals of V to Ni other than oxides and halides in our tests, it told rightly whether a magnet has a net moment or is an antiferromagnet in 82 of 96, made strong magnets' net moments 14% too large on average, and gave moments to 13 of 22 that have no magnetic order. Its competing phases and elements may have used any of our builds. Put on one zero, their energies agreed within 0.13 meV per atom in nine of ten, but about one magnetic run in fifty ended in another state."}, "notes": ["The moments are spins alone, and a site's is that within a sphere whose radius is about 0.4 of its atom's shortest bond.", "A label such as Si2 counts that element's sites, in the structure's order.", "Plain r²SCAN's moments in the antiferromagnetic metals that we tested were about right where the measured ones are large, but 1 to 2 μB too high where those are about 2 μB or less. Plain r²SCAN also gives moments, small or large, to many metals that have no magnetic order."], "caution": "Some of these results are doubtful; see the notes after them.", "values": {"magnetic_order": "antiferromagnetic", "kind_of_order_is_decided_in_this_method": true, "net_moment_μB_per_formula_unit": 0.0, "site_moments_μB": {"Mn": [3.16, -3.16], "Si2": [0.03, -0.03]}, "list_of_orders": [{"order": "the ground state's order (spins opposed in none of the Mn–Mn pairs at 3.06 Å, all at 4.40 Å and all at 6.91 Å)", "energy_meV_per_magnetic_atom": -117}, {"order": "spins opposed in none of the Mn–Mn pairs at 3.06 Å, all at 4.40 Å and none at 6.91 Å", "energy_meV_per_magnetic_atom": -104}, {"order": "spins opposed in all of the Mn–Mn pairs at 3.06 Å, all at 4.40 Å and all at 6.91 Å", "energy_meV_per_magnetic_atom": -31}, {"order": "spins opposed in all of the Mn–Mn pairs at 3.06 Å, all at 4.40 Å and none at 6.91 Å", "energy_meV_per_magnetic_atom": -22}, {"order": "parallel spins", "energy_meV_per_magnetic_atom": 0}]}, "measured": ["Measured on LaMnSi2 (Cmcm): net moment 0.45 μB/atom (extrapolated to infinite field, at 4.2 K, by magnetic measurements, on a polycrystal).", "Measured on LaMnSi2 (Cmcm): saturation moment per atom 0.45 μB (powder, 4.2 K, magnetisation extrapolated to infinite field)."], "structure": {"cell": {"a": 4.648, "b": 3.965, "c": 8.611, "beta": 99.98}, "sites": [["La", "2e", 0.0644, 0.25, 0.1954], ["Mn", "2e", 0.393, 0.25, 0.6106], ["Si", "2e", 0.4701, 0.25, 0.9151], ["Si", "2e", 0.8584, 0.25, 0.5269]], "relaxed_in": "r²SCAN", "starting_structure": "a calculated one from the Alexandria database"}, "ground_state": {"method": "r²SCAN", "program": "dft", "energy_above_hull_meV_per_atom": 22}, "notes_on_the_results": {"notes": ["By their coarse meshes of k-points, the list's energies can be several meV off.", "Another structure of this formula, a measured one (COD 1518117) in space group Cmcm, lies 21 meV per atom below the crystal.", "Spins are parallel out to 3.97 Å, and opposed in all of the Mn–Mn pairs at 4.30 Å and in all at 4.65 Å. The spins form alternating (101) layers, 3.8 Å apart.", "This is the lowest state found from ten collinear starts. The list's distances and energies, per Mn, are from rougher runs with fewer k-points, on the structure relaxed from parallel spins. With the two compared states relaxed and with the full k-points, this state lies 129 meV per Mn below parallel spins. The list leaves out further states, from −2.8 up."]}}